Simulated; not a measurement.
{"series": "exchange with a surface group, as the face changes (reaction: AsH₂C(CH₃)₃(g) + CH₃* → AsHC(CH₃)₃* + CH₄(g); crystal: GaAs; cover of the other sites: none; other atom's group: H; at a surface Ga atom)", "what_changes": "the face", "about": "These values are gathered from the members' own records, and the series may have further members that aren't given here. A pair of members is compared in the methods that have both. The methods disagree on it if two put it in opposite orders, each by more than any stated margin, and it's otherwise too close to tell if one is within that margin. Signs are counted likewise. A percentage is null where the mean size is within the margin. Agreement between methods doesn't show that they're right.", "quantities": [{"quantity": "the barrier from the lowest earlier minimum on the surface to the saddle, in eV", "methods_and_checks": ["Plane-wave PAW DFT on slabs in the DFT code, with no zero-point terms. A learned potential proposed the structures, r²SCAN+rVV10 converged them, and any other method is a single point on those. This sort of step hasn't been checked against measurements. Where 17 of our saddles' energies from the gas were set against experiments, mostly for small molecules on silicon and metals, r²SCAN+rVV10 was off by 0.38 eV on average (70% of their mean size), and too low in 16. On the same structures the error was 0.30 eV (55%) in rev-vdW-DF2, 0.28 eV (51%) in RPBE. RPBE has no dispersion term, so can put a state that dispersion binds, as it does a large adsorbed molecule, far too high. The methods' agreement is therefore also counted without it."], "members": [{"member": "(001)-c(4×4)α", "r²SCAN+rVV10": 1.54, "HSE06-D3(BJ)": 1.61, "rev-vdW-DF2": 1.47, "RPBE": 1.45}, {"member": "(110)", "note": "Its own record lists a doubt. In its lowest product the fragment is on a neighbouring Ga atom, and the group's own site is bare, so the reaction energy includes any difference between those sites.", "r²SCAN+rVV10": 1.21, "HSE06-D3(BJ)": 1.27, "rev-vdW-DF2": 1.16, "RPBE": 1.22, "ωB97M-V": 1.48}, {"member": "(111)A-2×2", "r²SCAN+rVV10": 1.11, "HSE06-D3(BJ)": 1.15, "rev-vdW-DF2": 1.08, "RPBE": 1.18, "ωB97M-V": 1.36}], "agreement": {"margin": 0.03, "all methods but RPBE": {"on_each_member's_sign": {"agree": 3, "disagree": 0}, "on_each_pair's_order": {"agree": 3, "disagree": 0}}, "all methods": {"on_each_member's_sign": {"agree": 3, "disagree": 0}, "on_each_pair's_order": {"agree": 3, "disagree": 0}}, "HSE06-D3(BJ) against r²SCAN+rVV10": {"on_each_member's_sign": {"agree": 3, "disagree": 0}, "on_each_pair's_order": {"agree": 3, "disagree": 0}, "mean_difference": 0.0567, "mean_absolute_difference_as_percent_of_the_mean_size": 4.4, "mean_absolute_difference_in_changes_between_members_as_percent_of_their_mean_size": 7.0}, "rev-vdW-DF2 against r²SCAN+rVV10": {"on_each_member's_sign": {"agree": 3, "disagree": 0}, "on_each_pair's_order": {"agree": 3, "disagree": 0}, "mean_difference": -0.05, "mean_absolute_difference_as_percent_of_the_mean_size": 3.9, "mean_absolute_difference_in_changes_between_members_as_percent_of_their_mean_size": 9.3}, "ωB97M-V against r²SCAN+rVV10": {"on_each_member's_sign": {"agree": 2, "disagree": 0}, "on_each_pair's_order": {"agree": 1, "disagree": 0}, "mean_difference": 0.26, "mean_absolute_difference_as_percent_of_the_mean_size": 22.4, "mean_absolute_difference_in_changes_between_members_as_percent_of_their_mean_size": 20.0}, "RPBE against r²SCAN+rVV10": {"on_each_member's_sign": {"agree": 3, "disagree": 0}, "on_each_pair's_order": {"agree": 3, "disagree": 0}, "mean_difference": -0.00333, "mean_absolute_difference_as_percent_of_the_mean_size": 4.4, "mean_absolute_difference_in_changes_between_members_as_percent_of_their_mean_size": 37.2}}}, {"quantity": "the largest rise on the whole way from the reactants to the products, any desorption included, in eV", "methods_and_checks": ["Plane-wave PAW DFT on slabs in the DFT code, with no zero-point terms. A learned potential proposed the structures, r²SCAN+rVV10 converged them, and any other method is a single point on those. This sort of step hasn't been checked against measurements. Where 17 of our saddles' energies from the gas were set against experiments, mostly for small molecules on silicon and metals, r²SCAN+rVV10 was off by 0.38 eV on average (70% of their mean size), and too low in 16. On the same structures the error was 0.30 eV (55%) in rev-vdW-DF2, 0.28 eV (51%) in RPBE. RPBE has no dispersion term, so can put a state that dispersion binds, as it does a large adsorbed molecule, far too high. The methods' agreement is therefore also counted without it."], "members": [{"member": "(001)-c(4×4)α", "r²SCAN+rVV10": 1.54, "HSE06-D3(BJ)": 1.61, "rev-vdW-DF2": 1.47, "RPBE": 1.45}, {"member": "(110)", "note": "Its own record lists a doubt. In its lowest product the fragment is on a neighbouring Ga atom, and the group's own site is bare, so the reaction energy includes any difference between those sites.", "r²SCAN+rVV10": 1.21, "HSE06-D3(BJ)": 1.27, "rev-vdW-DF2": 1.16, "RPBE": 1.22, "ωB97M-V": 1.48}, {"member": "(111)A-2×2", "r²SCAN+rVV10": 1.11, "HSE06-D3(BJ)": 1.15, "rev-vdW-DF2": 1.08, "RPBE": 1.18, "ωB97M-V": 1.36}], "agreement": {"margin": 0.03, "all methods but RPBE": {"on_each_member's_sign": {"agree": 3, "disagree": 0}, "on_each_pair's_order": {"agree": 3, "disagree": 0}}, "all methods": {"on_each_member's_sign": {"agree": 3, "disagree": 0}, "on_each_pair's_order": {"agree": 3, "disagree": 0}}, "HSE06-D3(BJ) against r²SCAN+rVV10": {"on_each_member's_sign": {"agree": 3, "disagree": 0}, "on_each_pair's_order": {"agree": 3, "disagree": 0}, "mean_difference": 0.0567, "mean_absolute_difference_as_percent_of_the_mean_size": 4.4, "mean_absolute_difference_in_changes_between_members_as_percent_of_their_mean_size": 7.0}, "rev-vdW-DF2 against r²SCAN+rVV10": {"on_each_member's_sign": {"agree": 3, "disagree": 0}, "on_each_pair's_order": {"agree": 3, "disagree": 0}, "mean_difference": -0.05, "mean_absolute_difference_as_percent_of_the_mean_size": 3.9, "mean_absolute_difference_in_changes_between_members_as_percent_of_their_mean_size": 9.3}, "ωB97M-V against r²SCAN+rVV10": {"on_each_member's_sign": {"agree": 2, "disagree": 0}, "on_each_pair's_order": {"agree": 1, "disagree": 0}, "mean_difference": 0.26, "mean_absolute_difference_as_percent_of_the_mean_size": 22.4, "mean_absolute_difference_in_changes_between_members_as_percent_of_their_mean_size": 20.0}, "RPBE against r²SCAN+rVV10": {"on_each_member's_sign": {"agree": 3, "disagree": 0}, "on_each_pair's_order": {"agree": 3, "disagree": 0}, "mean_difference": -0.00333, "mean_absolute_difference_as_percent_of_the_mean_size": 4.4, "mean_absolute_difference_in_changes_between_members_as_percent_of_their_mean_size": 37.2}}}, {"quantity": "the saddle's energy from the gas, in eV", "methods_and_checks": ["Plane-wave PAW DFT on slabs in the DFT code, with no zero-point terms. A learned potential proposed the structures, r²SCAN+rVV10 converged them, and any other method is a single point on those. This sort of step hasn't been checked against measurements. Where 17 of our saddles' energies from the gas were set against experiments, mostly for small molecules on silicon and metals, r²SCAN+rVV10 was off by 0.38 eV on average (70% of their mean size), and too low in 16. On the same structures the error was 0.30 eV (55%) in rev-vdW-DF2, 0.28 eV (51%) in RPBE. RPBE has no dispersion term, so can put a state that dispersion binds, as it does a large adsorbed molecule, far too high. The methods' agreement is therefore also counted without it."], "members": [{"member": "(001)-c(4×4)α", "r²SCAN+rVV10": 0.59, "HSE06-D3(BJ)": 0.44, "rev-vdW-DF2": 0.68, "RPBE": 1.39}, {"member": "(110)", "note": "Its own record lists a doubt. In its lowest product the fragment is on a neighbouring Ga atom, and the group's own site is bare, so the reaction energy includes any difference between those sites.", "r²SCAN+rVV10": 0.11, "HSE06-D3(BJ)": -0.09, "rev-vdW-DF2": 0.28, "RPBE": 1.18, "ωB97M-V": 0.34}, {"member": "(111)A-2×2", "r²SCAN+rVV10": 0.2, "HSE06-D3(BJ)": 0.02, "rev-vdW-DF2": 0.34, "RPBE": 1.17, "ωB97M-V": 0.42}], "agreement": {"margin": 0.03, "all methods but RPBE": {"on_each_member's_sign": {"agree": 1, "disagree": 1, "too_close_to_tell": 1}, "on_each_pair's_order": {"agree": 3, "disagree": 0}}, "all methods": {"on_each_member's_sign": {"agree": 1, "disagree": 1, "too_close_to_tell": 1}, "on_each_pair's_order": {"agree": 2, "disagree": 0, "too_close_to_tell": 1}}, "HSE06-D3(BJ) against r²SCAN+rVV10": {"on_each_member's_sign": {"agree": 1, "disagree": 1, "too_close_to_tell": 1}, "on_each_pair's_order": {"agree": 3, "disagree": 0}, "mean_difference": -0.177, "mean_absolute_difference_as_percent_of_the_mean_size": 58.9, "mean_absolute_difference_in_changes_between_members_as_percent_of_their_mean_size": 10.4}, "rev-vdW-DF2 against r²SCAN+rVV10": {"on_each_member's_sign": {"agree": 3, "disagree": 0}, "on_each_pair's_order": {"agree": 3, "disagree": 0}, "mean_difference": 0.133, "mean_absolute_difference_as_percent_of_the_mean_size": 44.4, "mean_absolute_difference_in_changes_between_members_as_percent_of_their_mean_size": 16.7}, "ωB97M-V against r²SCAN+rVV10": {"on_each_member's_sign": {"agree": 2, "disagree": 0}, "on_each_pair's_order": {"agree": 1, "disagree": 0}, "mean_difference": 0.225, "mean_absolute_difference_as_percent_of_the_mean_size": 145.2, "mean_absolute_difference_in_changes_between_members_as_percent_of_their_mean_size": 11.1}, "RPBE against r²SCAN+rVV10": {"on_each_member's_sign": {"agree": 3, "disagree": 0}, "on_each_pair's_order": {"agree": 2, "disagree": 0, "too_close_to_tell": 1}, "mean_difference": 0.947, "mean_absolute_difference_as_percent_of_the_mean_size": 315.6, "mean_absolute_difference_in_changes_between_members_as_percent_of_their_mean_size": 56.2}}}, {"quantity": "the adsorption energy, in eV", "methods_and_checks": ["Plane-wave PAW DFT on slabs in the DFT code, with no zero-point terms. A learned potential proposed the structures, r²SCAN+rVV10 converged them, and any other method is a single point on those. This sort of step hasn't been checked against measurements. Where 17 of our saddles' energies from the gas were set against experiments, mostly for small molecules on silicon and metals, r²SCAN+rVV10 was off by 0.38 eV on average (70% of their mean size), and too low in 16. On the same structures the error was 0.30 eV (55%) in rev-vdW-DF2, 0.28 eV (51%) in RPBE. RPBE has no dispersion term, so can put a state that dispersion binds, as it does a large adsorbed molecule, far too high. The methods' agreement is therefore also counted without it."], "members": [{"member": "(001)-c(4×4)α", "r²SCAN+rVV10": -0.95, "HSE06-D3(BJ)": -1.17, "rev-vdW-DF2": -0.78, "RPBE": -0.06}, {"member": "(110)", "note": "Its own record lists a doubt. In its lowest product the fragment is on a neighbouring Ga atom, and the group's own site is bare, so the reaction energy includes any difference between those sites.", "r²SCAN+rVV10": -1.1, "HSE06-D3(BJ)": -1.36, "rev-vdW-DF2": -0.88, "RPBE": -0.04, "ωB97M-V": -1.14}, {"member": "(111)A-2×2", "r²SCAN+rVV10": -0.91, "HSE06-D3(BJ)": -1.13, "rev-vdW-DF2": -0.73, "RPBE": -0.01, "ωB97M-V": -0.93}], "agreement": {"margin": 0.03, "all methods but RPBE": {"on_each_member's_sign": {"agree": 3, "disagree": 0}, "on_each_pair's_order": {"agree": 3, "disagree": 0}}, "all methods": {"on_each_member's_sign": {"agree": 2, "disagree": 0, "too_close_to_tell": 1}, "on_each_pair's_order": {"agree": 1, "disagree": 0, "too_close_to_tell": 2}}, "HSE06-D3(BJ) against r²SCAN+rVV10": {"on_each_member's_sign": {"agree": 3, "disagree": 0}, "on_each_pair's_order": {"agree": 3, "disagree": 0}, "mean_difference": -0.233, "mean_absolute_difference_as_percent_of_the_mean_size": 23.6, "mean_absolute_difference_in_changes_between_members_as_percent_of_their_mean_size": 21.1}, "rev-vdW-DF2 against r²SCAN+rVV10": {"on_each_member's_sign": {"agree": 3, "disagree": 0}, "on_each_pair's_order": {"agree": 3, "disagree": 0}, "mean_difference": 0.19, "mean_absolute_difference_as_percent_of_the_mean_size": 19.3, "mean_absolute_difference_in_changes_between_members_as_percent_of_their_mean_size": 26.3}, "ωB97M-V against r²SCAN+rVV10": {"on_each_member's_sign": {"agree": 2, "disagree": 0}, "on_each_pair's_order": {"agree": 1, "disagree": 0}, "mean_difference": -0.03, "mean_absolute_difference_as_percent_of_the_mean_size": 3.0, "mean_absolute_difference_in_changes_between_members_as_percent_of_their_mean_size": 10.5}, "RPBE against r²SCAN+rVV10": {"on_each_member's_sign": {"agree": 2, "disagree": 0, "too_close_to_tell": 1}, "on_each_pair's_order": {"agree": 1, "disagree": 0, "too_close_to_tell": 2}, "mean_difference": 0.95, "mean_absolute_difference_as_percent_of_the_mean_size": 96.3, "mean_absolute_difference_in_changes_between_members_as_percent_of_their_mean_size": 89.5}}}, {"quantity": "the reaction energy, in eV", "methods_and_checks": ["Plane-wave PAW DFT on slabs in the DFT code, with no zero-point terms. A learned potential proposed the structures, r²SCAN+rVV10 converged them, and any other method is a single point on those. This sort of step hasn't been checked against measurements. Where 17 of our saddles' energies from the gas were set against experiments, mostly for small molecules on silicon and metals, r²SCAN+rVV10 was off by 0.38 eV on average (70% of their mean size), and too low in 16. On the same structures the error was 0.30 eV (55%) in rev-vdW-DF2, 0.28 eV (51%) in RPBE. RPBE has no dispersion term, so can put a state that dispersion binds, as it does a large adsorbed molecule, far too high. The methods' agreement is therefore also counted without it."], "members": [{"member": "(001)-c(4×4)α", "r²SCAN+rVV10": -1.12, "HSE06-D3(BJ)": -1.28, "rev-vdW-DF2": -1.09, "RPBE": -0.59}, {"member": "(110)", "note": "Its own record lists a doubt. In its lowest product the fragment is on a neighbouring Ga atom, and the group's own site is bare, so the reaction energy includes any difference between those sites.", "r²SCAN+rVV10": -0.98, "HSE06-D3(BJ)": -1.16, "rev-vdW-DF2": -0.98, "RPBE": -0.61, "ωB97M-V": -0.96}, {"member": "(111)A-2×2", "r²SCAN+rVV10": -1.03, "HSE06-D3(BJ)": -1.19, "rev-vdW-DF2": -1.01, "RPBE": -0.64, "ωB97M-V": -1.01}], "agreement": {"margin": 0.03, "all methods but RPBE": {"on_each_member's_sign": {"agree": 3, "disagree": 0}, "on_each_pair's_order": {"agree": 2, "disagree": 0, "too_close_to_tell": 1}}, "all methods": {"on_each_member's_sign": {"agree": 3, "disagree": 0}, "on_each_pair's_order": {"agree": 0, "disagree": 1, "too_close_to_tell": 2}}, "HSE06-D3(BJ) against r²SCAN+rVV10": {"on_each_member's_sign": {"agree": 3, "disagree": 0}, "on_each_pair's_order": {"agree": 2, "disagree": 0, "too_close_to_tell": 1}, "mean_difference": -0.167, "mean_absolute_difference_as_percent_of_the_mean_size": 16.0, "mean_absolute_difference_in_changes_between_members_as_percent_of_their_mean_size": 14.3}, "rev-vdW-DF2 against r²SCAN+rVV10": {"on_each_member's_sign": {"agree": 3, "disagree": 0}, "on_each_pair's_order": {"agree": 2, "disagree": 0, "too_close_to_tell": 1}, "mean_difference": 0.0167, "mean_absolute_difference_as_percent_of_the_mean_size": 1.6, "mean_absolute_difference_in_changes_between_members_as_percent_of_their_mean_size": 21.4}, "ωB97M-V against r²SCAN+rVV10": {"on_each_member's_sign": {"agree": 2, "disagree": 0}, "on_each_pair's_order": {"agree": 1, "disagree": 0}, "mean_difference": 0.02, "mean_absolute_difference_as_percent_of_the_mean_size": 2.0, "mean_absolute_difference_in_changes_between_members_as_percent_of_their_mean_size": 0.0}, "RPBE against r²SCAN+rVV10": {"on_each_member's_sign": {"agree": 3, "disagree": 0}, "on_each_pair's_order": {"agree": 0, "disagree": 1, "too_close_to_tell": 2}, "mean_difference": 0.43, "mean_absolute_difference_as_percent_of_the_mean_size": 41.2, "mean_absolute_difference_in_changes_between_members_as_percent_of_their_mean_size": 114.3}}}]}